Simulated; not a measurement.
{"formula": "Ti8In4BN3", "space_group": "P-3m1", "property": "optical response and colour of a metal", "method": {"name": "r²SCAN", "program": "dft", "known_error": "In our tests on 21 metals, its reflectance near 633 nm missed the measured one by 4 percentage points in the median, but by 19 to 28 in copper, TiN and AuAl₂, and in an earlier test by 38 in VN."}, "notes": ["The spectrum is that of independent particles, without local fields or spin–orbit coupling. The free electrons' damping isn't calculated, but taken as 0.1 eV. The transitions between bands are smeared by 0.1 eV, and their lifetimes, which would smooth peaks and dips, are left out.", "A reflectance is a flat surface's at normal incidence, and the colour is that of its mirror reflection in daylight. They and ε are means over polarisations. The film is free-standing and has that mean ε, and the sunlight is AM1.5G. The sphere is far smaller than the wavelength, and a value for a range is a mean over photon energy.", "The lowest plasmon is taken as the first energy at which ε₁ rises through zero with an ε₂ under 2, or under 5 if that zero is sharp. The strongest peak of energy loss can lie far higher. Over 8 eV ε₁ often grazes zero, so the plasmon can be many eV wide, and another zero could have counted. Its energy hasn't been tested against measurement."], "values": {"unscreened_plasma_energy_of_free_electrons_eV": 2.77, "least_unscreened_plasma_energy_over_polarisations_eV": 2.18, "polarisation_of_plasmon_and_onset": "across c", "lowest_plasmon_eV": 14.29, "interband_onset_eV": null, "reflectance_percent": {"450 nm": 51, "550 nm": 53, "633 nm": 52, "650 nm": 53}, "permittivity_at_633_nm": {"ε1": 3.5, "ε2": 20}, "interband_ε2": {"0.5 eV": 44, "0.75 eV": 34, "1 eV": 29, "1.25 eV": 28, "1.5 eV": 26, "2 eV": 20, "3 eV": 13, "5 eV": 10}, "colour_CIELAB": {"L*": 77, "a*": -1, "b*": 2, "C*": 2}, "sunlight_absorbed_by_an_opaque_piece_percent": 46, "daylight_through_a_10_nm_film_percent": 22, "width_of_hyperbolic_range_eV": 0.0, "absorption_of_a_small_sphere_in_water_um2_per_um3": {"400 to 700 nm": 15, "700 to 1350 nm": 4.6}, "mean_interband_ε2_from_800_to_2500_nm": 31}, "structure": {"cell": {"a": 3.125, "c": 28.003}, "sites": [["Ti", "2d", "1/3", "2/3", 0.0426], ["Ti", "2d", "1/3", "2/3", 0.2153], ["Ti", "2d", "1/3", "2/3", 0.5383], ["Ti", "2d", "1/3", "2/3", 0.708], ["In", "2d", "1/3", "2/3", 0.3768], ["In", "2d", "1/3", "2/3", 0.8704], ["B", "1a", 0, 0, 0], ["N", "1b", 0, 0, 0.5], ["N", "2c", 0, 0, 0.2534]], "relaxed_in": "r²SCAN", "starting_structure": "a calculated one, made by putting other elements into a structure from the Materials Project or the Crystallography Open Database and relaxing it with the learned potential PET-OMat"}, "ground_state": {"method": "r²SCAN", "program": "dft", "energy_above_hull_meV_per_atom": 37, "magnetic_order": "none"}, "notes_on_the_results": {"notes": ["The free electrons' plasma energy is 2.77 eV (3.0 across c and 2.2 along c). The plasmon is given for light polarised across c, where the crystal conducts best. That polarisation's ε₁ first rises through zero at 0.72 eV, but with an ε₂ of 45 that is too damped to count as a plasmon. The lowest zero that is sharp, or has little loss, is the plasmon at 14.29 eV.", "Up to 8 eV, the mean ε₂ of the transitions between bands has a local peak of 8.7 at 6.5 eV. For light polarised across c, the ε₂ of the transitions between bands is already over 1 at 0.3 eV, the lowest energy that is looked at, so no onset is given. A clear window, in which it stays under 1 just above the plasmon, is looked for only where the plasmon lies under 5 eV.", "At 633 nm, depending on the polarisation, it reflects 53% across c and 51% along c, a contrast of 2 points.", "The absorption of a small sphere of it in water has no strong, clear peak between 0.5 and 5 eV, but rises to 52 μm² per μm³ by 5 eV. The sphere's plasmon needs ε₁ near −3.5 and a small ε₂.", "From 2.28 eV to 2.86 eV, ε₁ is negative for one polarisation and positive for another, and that is the widest of several such stretches. But to count as hyperbolic it has to be larger in size than ε₂ in both, and no such range is 0.05 eV wide. Within that stretch it comes nearest at 2.80 eV, where ε is −1.6 + 15i across c and 2.1 + 18i along c."]}, "run_times": {"this_property": ["r²SCAN single point with independent-particle optics (16 atoms, 392 k-points, 199 bands, k·p interpolation between the k-points): 67 s on 16 vCPUs (AMD EPYC)."]}}